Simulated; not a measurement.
{"what": "The passage of one W atom through monolayer 1H-MoS₂ with two neighbouring empty S columns.", "series": ["Metals through monolayer 1H-MoS₂ with two neighbouring empty S columns (the metal changes)", "W through openings in monolayer 1H-MoS₂ (the opening changes)"], "method": "Plane-wave PAW DFT in our DFT code, with a smooth cutoff about 450 eV, Gaussian smearing of 0.01 eV, a dipole correction and a search for lower electronic states at each minimum and top. Structures, and every value that names no other method, are from r²SCAN+rVV10 on Γ alone, at its own lattice constant. The values of HSE06+rVV10, rev-vdW-DF2, RPBE are single points at those structures, and not their own minima or saddles. HSE06's rVV10 has our DFT code's own fitted damping. RPBE has no dispersion. Each value under energies includes the change that r²SCAN+rVV10 gave on a Γ-centred 3×3 k-mesh. The periodic cell is neutral, with one guest, and the sheet free-standing, with no substrate, metal film or field. Energies are static, with no zero-point or thermal terms, and with collinear spin and no spin–orbit coupling.", "search": "The learned potential PET-MAD-S 1.6 proposed the structures: it dropped the atom on up to ten spots of each face (or of one, where they're alike) and put it at 16 random places in the sheet, all within 3.0 Å of the defect's middle, and relaxed 14 ways through, of which 3 had their minima relaxed in DFT. The minima and tops given here were then relaxed in r²SCAN+rVV10, with every atom free and the cell fixed, the tops by a climbing elastic band. The atom was also dropped into the widest channel in r²SCAN+rVV10 itself. The path is the lowest over all those hops, which may be joined through copies by symmetry. Hops that looked far lower than the highest weren't climbed. No search was made for a path on which one of the sheet's atoms goes on in the guest's place, so a lower route may exist. The landings and the path were chosen on the coarser k-mesh. In choosing the deepest minimum, two more within 0.15 eV of the lowest were also compared on the finer one.", "lab_check": "The barriers are unchecked, as we found no measured one for a metal's passage through a known opening. Against related measurements, mostly on supported sheets or bulk crystals, r²SCAN+rVV10 missed two of our marks. Taking a top under the free atom's energy plus 0.3 eV as passable, it gave 4 of 5 reported outcomes (3 of them inferred with DFT's help), but not the only one that was blocked, Au at bilayer silica. For K on graphene it gave a binding 46% (0.46 eV) stronger, and a height just over 7% lower, than those on graphite, against marks of 25% and 7%. It met our marks on 6 bond lengths in graphene's holes (1.2% off on average; 4 are EXAFS fits of N-doped carbon powders) and on adatoms' sites and magnetism (5 of 6 right, but not Co's site).", "known_errors": "The search can miss a lower path or minimum. A second one, with other random starts and twice the effort, moved 5 of 58 random cases' barriers by over 0.1 eV: one down by 0.4 eV (53%), and four up by 8 to 14%. Another learned potential led DFT to a barrier over 0.1 eV lower in 2 of 27 (by 4 to 5%), and to such a deeper minimum in 1 of 28 (by 7% of its binding). Cells about twice as large moved 10 barriers by 0.05 eV on average (1.5% of their mean, but 45% of the smallest), and their binding energies by up to 7%, though the cases that depend most on the k-mesh weren't among them. In 4 cases VASP, on the same structures, differed by up to 0.02 eV in the barrier (at most 8%) and up to 0.13 eV in the binding energy (29% of that one).", "definitions": "A minimum counts if the guest has pulled none of the sheet's atoms from its place and lies within 3.8 Å of the defect's axis, or else only where no other was found. A landing is the lowest such one that an atom dropped from that side relaxed into, which can lie within the sheet, or at which the proposed paths stopped at over 2.1 Å from the middle on that side, if the way from there has the same top. A barrier is the path's top over that landing, so it leaves out the energy to get away again afterwards. The binding energy is the free atom's and the empty sheet's, less that of the deepest minimum that counts, which needn't lie on the path. A height is over the sheet's middle plane, as that lies about the atom. The solid metal is bcc W.", "empty_sheet": {"cell": "Mo27S50", "unstrained_lattice_constant_A": 3.172, "faces_are_alike": true, "widest_straight_channel_radius_to_the_nuclei_A": 1.66, "cell_moment_muB": {"r²SCAN+rVV10": 0.0, "HSE06+rVV10": 0.0, "rev-vdW-DF2": 0.0, "RPBE": 0.0}, "highest_filled_and_lowest_empty_level_from_the_upper_vacuum_eV": {"r²SCAN+rVV10": [-6.01, -5.29], "HSE06+rVV10": [-6.29, -5.13]}, "about": "This is the lowest form that was found from starts near the plain cut. One whose atoms have hopped to other sites could be lower.", "largest_move_as_the_opening_relaxed_A": 0.32}, "free_atom_moment_muB": {"r²SCAN+rVV10": 6.0, "HSE06+rVV10": 6.0, "rev-vdW-DF2": 6.0, "RPBE": 6.0}, "outcome": "In r²SCAN+rVV10 the opening holds the atom 4.6 eV more tightly than the perfect sheet does, so getting away costs more than passing. In its deepest minimum the guest has taken the site of one Mo, which it has pushed 2.2 Å away. That minimum still counts, as that atom keeps at least half of its bonds.", "energies": {"barrier_from_above_eV": {"r²SCAN+rVV10": 1.74, "HSE06+rVV10": 1.67, "rev-vdW-DF2": 1.71, "RPBE": 1.87}, "binding_energy_eV": {"r²SCAN+rVV10": 6.55, "HSE06+rVV10": 6.85, "rev-vdW-DF2": 6.93, "RPBE": 5.79}, "top_over_the_free_atom_eV": {"r²SCAN+rVV10": -4.46, "HSE06+rVV10": -4.82, "rev-vdW-DF2": -4.98, "RPBE": -3.58}, "top_over_the_deepest_minimum_eV": {"r²SCAN+rVV10": 2.09, "HSE06+rVV10": 2.03, "rev-vdW-DF2": 1.95, "RPBE": 2.21}, "deepest_minimum_over_the_solid_metal_eV": {"r²SCAN+rVV10": 1.81}, "top_over_the_solid_metal_eV": {"r²SCAN+rVV10": 3.9}, "deepest_minimum_over_an_adatom_on_the_perfect_sheet_eV": {"r²SCAN+rVV10": -4.62, "HSE06+rVV10": -5.02, "rev-vdW-DF2": -4.79, "RPBE": -4.49}, "top_over_an_adatom_on_the_perfect_sheet_eV": {"r²SCAN+rVV10": -2.53, "HSE06+rVV10": -2.98, "rev-vdW-DF2": -2.84, "RPBE": -2.28}}, "agreement": {"barrier_from_above": "The 4 functionals span 0.20 eV (11% of r²SCAN+rVV10's value), and agree on the sign.", "binding_energy": "The 4 functionals span 1.14 eV (17% of r²SCAN+rVV10's value), and agree on the sign.", "top_over_the_free_atom": "The 4 functionals span 1.40 eV (31% of r²SCAN+rVV10's value), and agree on the sign."}, "rates": {"about": "log₁₀ of the passages a second of an atom at the upper landing, by Arrhenius's law with an assumed, and not calculated, attempt frequency of 10¹³ per second. It leaves out getting away on the far side, and the atom's leaving by easier ways.", "at_100_C": {"r²SCAN+rVV10": -10.5, "HSE06+rVV10": -9.6, "rev-vdW-DF2": -10.1, "RPBE": -12.3, "spread_in_decades": 2.7}, "at_400_C": {"r²SCAN+rVV10": 0.0, "HSE06+rVV10": 0.5, "rev-vdW-DF2": 0.2, "RPBE": -1.0, "spread_in_decades": 1.5}}, "landing_from_above": {"height_A": 1.39, "nearest_neighbours_A": {"Mo": [2.43, 2.46, 2.6, 3.19], "S": [2.51, 2.62]}, "guest_hirshfeld_moment_muB": 0.0, "guest_bader_charge_e": 0.46, "sheet_bonds_opened": ["Mo–Mo from 2.82 to 3.55 Å"], "largest_move_of_a_sheet_atom_A": 0.66, "cell_moment_muB": {"r²SCAN+rVV10": 0.0, "HSE06+rVV10": 0.0, "rev-vdW-DF2": 0.0, "RPBE": 0.0}, "highest_filled_and_lowest_empty_level_from_the_upper_vacuum_eV": {"r²SCAN+rVV10": [-5.5, -4.74], "HSE06+rVV10": [-5.77, -4.62]}}, "deepest_minimum": {"height_A": 0.05, "nearest_neighbours_A": {"S": [2.36, 2.44, 2.6], "Mo": [2.48, 2.62, 2.64, 3.01, 3.15]}, "guest_hirshfeld_moment_muB": 0.0, "guest_bader_charge_e": 0.75, "sheet_bonds_opened": ["Mo–Mo from 2.82 to 4.18 Å", "Mo–S from 2.30 to 3.88 Å", "Mo–S from 2.53 to 3.89 Å"], "sheet_bonds_made": ["Mo–S from 3.59 to 2.37 Å", "Mo–S from 3.94 to 2.56 Å"], "largest_move_of_a_sheet_atom_A": 2.16, "cell_moment_muB": {"r²SCAN+rVV10": 0.0, "HSE06+rVV10": 0.0, "rev-vdW-DF2": 0.0, "RPBE": 0.0}, "highest_filled_and_lowest_empty_level_from_the_upper_vacuum_eV": {"r²SCAN+rVV10": [-5.47, -4.89], "HSE06+rVV10": [-5.74, -4.73]}}, "top_of_the_path": {"height_A": 0.72, "nearest_neighbours_A": {"Mo": [2.36, 2.38, 2.68, 2.76], "S": [2.5, 2.53, 2.75]}, "guest_hirshfeld_moment_muB": 0.0, "guest_bader_charge_e": 0.49, "sheet_bonds_opened": ["Mo–Mo from 2.82 to 3.41 Å"], "largest_move_of_a_sheet_atom_A": 1.04, "cell_moment_muB": {"r²SCAN+rVV10": 0.0, "HSE06+rVV10": 0.0, "rev-vdW-DF2": 0.0, "RPBE": 0.0}, "highest_filled_and_lowest_empty_level_from_the_upper_vacuum_eV": {"r²SCAN+rVV10": [-5.62, -5.1], "HSE06+rVV10": [-5.91, -5.0]}, "energy_of_bending_the_sheet_alone_eV": 2.95}, "path": {"about": "From above to below, in r²SCAN+rVV10, without the finer mesh. Energies count from the landing from above, and the images' include the smearing's entropy.", "steps": [{"minimum_eV": 0.0, "height_A": 1.39, "nearest_neighbours_A": {"Mo": [2.43, 2.46, 2.6, 3.19], "S": [2.51, 2.62]}}, {"hop": "climbed", "top_eV": 1.71, "images_height_A": [1.39, 1.43, 1.48, 1.24, 0.72, 0.28, 0.0], "images_eV": [0.0, 0.3, 0.26, 0.9, 1.71, 1.57, 1.51], "images_cell_moment_muB": [0, 0, 0, 0, 0, 0, 0]}, {"minimum_eV": 1.51, "height_A": 0.0, "nearest_neighbours_A": {"Mo": [2.37, 2.4, 2.56, 2.85], "S": [2.5, 2.5, 2.56, 2.56]}}, {"hop": "a copy of another by symmetry", "top_eV": 1.71, "images_height_A": [-0.0, -0.28, -0.72, -1.24, -1.48, -1.43, -1.39], "images_eV": [1.51, 1.57, 1.71, 0.9, 0.26, 0.3, 0.0], "images_cell_moment_muB": [0, 0, 0, 0, 0, 0, 0]}, {"minimum_eV": 0.0, "height_A": -1.39, "nearest_neighbours_A": {"Mo": [2.43, 2.46, 2.6, 3.19], "S": [2.51, 2.62]}}], "crosses_this_far_from_the_axis_A": 1.8, "higher_paths_tops_eV": [1.76, 1.78, 1.87]}, "structures": {"about": "Cartesian positions in Å, from r²SCAN+rVV10, of the guest and of 24 of the sheet's atoms about its way.", "cell": [[14.276, 8.242, 0.0], [-14.276, 8.242, 0.0], [0.0, 0.0, 17.0]], "empty": ["Mo 2.15 -0.56 0.00", "S 3.81 -1.35 1.55", "S 3.81 -1.35 -1.55", "S -3.83 1.38 1.56", "S -3.83 1.38 -1.55", "Mo -0.66 -0.38 0.00", "Mo -2.22 2.19 0.00", "S -2.34 4.01 1.55", "S -2.34 4.01 -1.55", "Mo 0.59 2.14 0.00", "S 2.14 1.23 1.56", "S 2.14 1.23 -1.56", "Mo -0.80 4.97 0.00", "S 0.73 3.98 1.55", "S 0.73 3.98 -1.55", "Mo 3.86 2.23 0.00", "Mo -2.27 -3.11 0.00", "S -0.71 -4.01 1.56", "S -0.72 -4.01 -1.55", "Mo 0.79 -3.02 0.00", "S -5.46 -1.34 -1.54", "Mo -3.82 -0.41 0.00", "S -2.11 -1.22 1.58", "S -2.11 -1.22 -1.58"], "landing_from_above": ["W -0.52 0.81 1.34", "Mo 2.11 -0.41 0.02", "S 3.76 -1.33 1.55", "S 3.78 -1.33 -1.50", "S -3.80 1.36 1.60", "S -3.81 1.39 -1.52", "Mo -0.52 -0.93 -0.34", "Mo -2.24 2.28 0.05", "S -2.33 4.09 1.57", "S -2.33 4.09 -1.56", "Mo 0.76 2.37 -0.07", "S 1.93 1.21 1.75", "S 2.26 1.31 -1.59", "Mo -0.78 5.05 -0.02", "S 0.80 4.12 1.52", "S 0.75 4.17 -1.65", "Mo 3.86 2.28 0.03", "Mo -2.34 -3.22 -0.08", "S -0.77 -4.10 1.53", "S -0.75 -4.13 -1.63", "Mo 0.71 -3.16 -0.03", "S -5.47 -1.34 -1.51", "Mo -3.80 -0.43 0.00", "S -2.01 -1.33 1.47", "S -2.33 -1.39 -1.76"], "deepest_minimum": ["W -0.90 0.08 0.10", "Mo 2.14 -0.69 0.01", "S 3.81 -1.31 1.53", "S 3.79 -1.38 -1.59", "S -3.92 1.46 1.54", "S -3.91 1.45 -1.59", "Mo 0.12 -1.57 1.63", "Mo -2.34 2.30 -0.03", "S -2.36 4.09 1.53", "S -2.36 4.12 -1.60", "Mo 0.59 2.23 -0.04", "S 0.97 0.64 1.82", "S 2.16 1.23 -1.46", "Mo -0.80 5.02 -0.02", "S 0.78 4.01 1.51", "S 0.71 4.04 -1.61", "Mo 3.92 2.27 -0.11", "Mo -2.25 -3.07 0.06", "S -0.70 -3.99 1.65", "S -0.73 -4.02 -1.54", "Mo 0.93 -3.23 -0.04", "S -5.46 -1.31 -1.58", "Mo -3.88 -0.36 -0.02", "S -2.27 -1.16 1.68", "S -2.09 -1.14 -1.53"], "top_of_the_path": ["W -1.52 0.72 0.83", "Mo 2.33 -0.57 0.05", "S 3.91 -1.39 1.59", "S 3.87 -1.39 -1.55", "S -3.81 1.44 1.63", "S -3.99 1.37 -1.56", "Mo -0.12 -1.16 0.42", "Mo -2.52 2.62 -0.15", "S -2.46 4.27 1.50", "S -2.41 4.31 -1.77", "Mo 0.60 2.15 0.02", "S 2.23 1.27 1.55", "S 2.19 1.24 -1.52", "Mo -0.84 5.04 -0.08", "S 0.67 3.99 1.51", "S 0.70 3.96 -1.57", "Mo 3.89 2.24 -0.02", "Mo -2.31 -3.17 0.09", "S -0.72 -4.15 1.58", "S -0.75 -4.05 -1.54", "Mo 0.89 -3.27 0.02", "S -5.45 -1.33 -1.52", "Mo -3.92 -0.44 0.11", "S -2.17 -1.44 1.90", "S -1.91 -1.10 -1.19"]}, "run_times": ["relaxation with r²SCAN+rVV10 in our DFT code (3 atoms): 6 s on 8 vCPUs (AMD EPYC).", "starting structures, relaxed by the learned potential PET-MAD-S 1.6 (77 atoms): 58 s on 4 vCPUs (AMD EPYC).", "r²SCAN+rVV10 relaxations in our DFT code, with searches for lower electronic states, 29 runs (77 to 78 atoms): 103 to 1,107 s each on 16 vCPUs (AMD EPYC).", "a search for resting places and paths, by the learned potential PET-MAD-S 1.6 (78 atoms): 1,934 s on 8 vCPUs (AMD EPYC).", "r²SCAN+rVV10 climbing elastic band in our DFT code, with a search for lower electronic states at its top, 6 runs (78 atoms): 420 to 1,011 s each on 16 vCPUs (AMD EPYC).", "single points in our DFT code, with searches for lower electronic states, by r²SCAN+rVV10, rev-vdW-DF2, RPBE, 7 runs (1 to 78 atoms): 36 to 1,089 s each on 16 vCPUs (AMD EPYC, AMD EPYC 9755, Intel Xeon 6975P-C).", "HSE06+rVV10 single point in our DFT code, started from r²SCAN+rVV10's, with searches for lower electronic states, 5 runs (1 to 78 atoms): 16 to 85 s each on one H200.", "single points in our DFT code, with searches for lower electronic states, by r²SCAN+rVV10 (77 atoms): 639 s on 16 vCPUs (AMD EPYC).", "r²SCAN+rVV10 relaxation of the solid metal in our DFT code (1 atoms): 9 s on 8 vCPUs (AMD EPYC)."]}